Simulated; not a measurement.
{"property": "capture of carriers at a defect's level", "host": "monoclinic ZrO₂", "formula": "ZrO2", "space_group": "P2_1/c", "defect": "Tc on a site of Zr", "symbol": "Tc_Zr", "level": "(-3/-4)", "method": "Every value is calculated by DFT, and not measured, in our plane-wave PAW DFT code. Each is under its method's name: the screened hybrid HSE06; DD-r²SCAN, which is r²SCAN with a share of 1/ε∞ = 0.206 of unscreened exact exchange; the middle-range hybrid HISS; or plain r²SCAN, whose gap is too narrow. The cell has 144 sites, on r²SCAN's lattice, with one mean-value k-point and smooth cutoffs centred on 510 eV (HSE06 and HISS) and 540 eV (DD-r²SCAN and r²SCAN). Each charge's start came from a search of many sites, shapes and spins in r²SCAN and HSE06. HSE06 relaxed those starts. To find two states that a downhill path joins, one charge's structure is then given the other charge and relaxed. Each method relaxed both states at those spins, and followed each along the line through the minima, with closed shells kept unpolarised. Lower electronic states were searched for at both minima's structures, and not at the other points. The points take a looser SCF tolerance than the default, which moved a test's energy by under 0.2 meV. Where the carrier leaves its orbital on the defect, the difference of the two curves is extended as a straight line. Levels have Kumagai and Oba's correction (Phys. Rev. B 89, 195205), and count from that method's own band edges. The ions beyond the cell are added, as a second vibration that a point charge displaces, to the relaxation energies, Huang–Rhys factors, light, barriers and cross-sections. Cross-sections follow Alkauskas, Yan and Van de Walle (Phys. Rev. B 90, 075202), on each method's anharmonic curves. All take HSE06's electron–phonon coupling with the bands within 26 meV of the edge, uncorrected for the cell's charge, and a point charge's Sommerfeld factor at HSE06's harmonic mean mass. That analysis is by our own code. There is no spin–orbit coupling, dispersion term, vibrational entropy or narrowing of the gap by vibrations.", "lab_check": {"result": "This kind missed most of the marks that were set before it was compared with measurements. Only its levels passed. The figures are HSE06's, mostly for Si, Ge and GaN, and no gate oxide or silicon nitride was checked.", "levels": "Passed in HSE06 and DD-r²SCAN, and missed in the other two. 55 of 57 were found, and missed by 0.13 eV on average (10% of the gap), and by up to 0.67. DD-r²SCAN's missed by 0.13, HISS's by 0.18 and r²SCAN's by 0.28. Differences within a host missed by 0.14 eV, which is 90% of their mean size, though those over 0.2 eV had the right sign in 93% of pairs. The only three in oxides (Ga₂O₃ and ZnO) were all about 0.4 eV too shallow (34 to 71% of their depth). HSE06's gaps of GaN and AlN are 8% too narrow, and the other hybrids' 5 to 16% too wide. Oxides' gaps may be further off.", "relaxation_energies": "Missed. 20 were too large by 0.17 eV on average (53% of the measured mean), as an offset and not a factor, and the other hybrids' were larger still. In GaN about 0.07 eV of that comes from how the measured ones are defined. Changes within a host were good to 28%, and those over 0.1 eV had the right sign in 96% of pairs. Ten phonon energies were 37% too low, largely as they leave out the ions beyond the cell.", "light": "Missed. All 16 energies were too low, by 0.45 eV on average (17%; DD-r²SCAN's missed by 12% and HISS's by 11%) and by up to 1.3 in ZnO, though changes over 0.2 eV within a host all had the right sign. Ten widths in GaN were within 11% on average, but their order was unreliable.", "cross_sections": "Missed badly. 30 of 44 got a value. The 16 that release under three times their relaxation energy were off by a median factor of 10, and by up to 10⁵. The other 14 were off by a median factor of about 6,000, and by up to 10¹⁰ or more, nearly all too low, as were all 7 at attractive centres.", "barriers": "Missed. The cross-sections' own had a value for only 11, which missed by 0.02 eV on average, or as much as their size. Of the 16 classical barriers on the curves, 8 were under 0.1 eV, and the rest were 0.12 to 2.3 eV. So a high barrier or a small cross-section here doesn't show that the real capture is slow."}, "known_error": "A random sample, of 69 levels of 25 defects, was repeated in HSE06 in a cell about twice as large, at one k-point. In gaps over 2 eV the levels moved by 0.3% of the gap on average, the relaxation energies by 1.5% of their mean and the barriers by 5% of theirs. In narrower gaps those were 1.3%, 7% and 27%, the last mostly in a few cases. Cross-sections typically moved under twofold, but at worst by over 10⁵ (in Ge). By the later, fuller set of those repeats, about one in nine distances between the minima, and one in seven Huang–Rhys factors, moved by 10% or more. Searching 26 crossings in all coordinates changed their barriers by about 20% of their mean, and lowered 5 by over 0.1 eV. In a small cell, VASP's HSE06 repeated 172 sums of the two relaxation energies to 0.3% of their mean in the wider gaps, and to 0.5% in the narrower. In one more it ended in another electronic state, and was 55% higher. A barrier that rests on an extended curve is rough. Searching 47 defects again, with three times the random moves, found a state that was over 0.1 eV lower at 5 of their 154 stable charges (3%), all in oxides.", "definitions": "Q is the mass-weighted distance along the straight line from the higher charge's minimum (x = 0) to the lower's (x = 1). A charge's relaxation energy is its energy at the other's structure above its own minimum. Its phonon energy is from the cell's curvature along Q about that minimum, and its Huang–Rhys factor counts the phonons in its relaxation. A barrier on the curves is the least classical energy at which the two states meet, with the carrier at its band's edge. Tunnelling or a crossing off the line can make a real activation energy far lower, and a repulsive centre's field adds to it. Marcus's is (released − λ)²/4λ, for the mean relaxation energy λ, where the two are within twofold. A capture is inverted if it releases more than the final charge's relaxation energy. Light's energies are vertical ones, between the level and that band's edge. They're given where they lie in the gap and both charges keep the carrier on the defect, and don't show that it glows. A width is at half height, for a Gaussian. It takes one vibration along the line for all those in the cell, and so is narrower than they would give wherever soft and stiff ones both take part. A cross-section is for direct capture by many phonons alone, into one final structure, and is the coefficient over √(3kT/m), with the density-of-states mass. It leaves out capture through excited or hydrogen-like states, other vibrations, Auger capture and light, so a real one can be far larger. The carrier is taken to be in its band, though many oxides trap holes by themselves. A host's atom between the sites, with an empty site beside it, has sometimes just swung aside by about 1 Å, with its bonds whole. A small v is a vacancy.", "notes_with_values_in_HSE06_unless_they_name_another_method": ["In this host HSE06 traps a hole with no defect, about 0.18 eV from its band's edge. So a defect binds one only by as much as its level is deeper than that.", "Some of these results are doubtful; see the notes after them."], "band_gap_eV": {"HSE06": 5.29, "DD-r²SCAN": 6.01, "HISS": 6.14, "r²SCAN": 4.15}, "level_above_valence_band_eV": {"HSE06": 4.85, "DD-r²SCAN": 5.33, "HISS": 5.69, "r²SCAN": 3.93}, "distance_between_the_minima_u½Å": {"HSE06": 8.09, "DD-r²SCAN": 7.98, "HISS": 7.95, "r²SCAN": 7.89}, "longest_move_of_an_atom_Å": {"HSE06": 0.94, "DD-r²SCAN": 0.93, "HISS": 0.94, "r²SCAN": 0.91}, "part_of_each_relaxation_energy_from_ions_beyond_the_cell_eV": 0.27, "states": [{"charge": -3, "net_spin_μB": 2, "structure_in_HSE06": "One O lies between the sites, with 3 Zr at 2.03 to 2.44 Å, 2 O at 2.44 to 2.62 Å and 1 Tc at 2.48 Å. One Tc lies 0.59 Å from a 7-fold site of Zr, with 5 O at 2.01 to 2.48 Å and 1 Zr at 2.62 Å. A 3-fold site of O is empty, 1.20 Å from the O and 1.58 Å from the Tc. Those two atoms are 2.48 Å apart.", "relaxation_energy_eV": {"HSE06": 1.51, "DD-r²SCAN": 1.52, "HISS": 1.57, "r²SCAN": 1.36}, "phonon_energy_meV": {"HSE06": 26, "DD-r²SCAN": 26, "HISS": 27, "r²SCAN": 25}, "Huang_Rhys_factor": {"HSE06": 51.0, "DD-r²SCAN": 51.0, "HISS": 51.0, "r²SCAN": 47.0}}, {"charge": -4, "net_spin_μB": 1, "structure_in_HSE06": "One O lies between the sites, with 3 Zr at 2.04 to 2.37 Å and 4 O at 2.42 to 2.64 Å. One O lies between the sites, with 4 Zr at 2.12 to 2.27 Å and 5 O at 2.45 to 2.72 Å. One Tc lies 0.55 Å from a 7-fold site of Zr, with 4 O at 2.01 to 2.20 Å and 2 Zr at 2.59 to 2.76 Å. A 3-fold site of O is empty, 1.24 Å from the O, 1.24 Å from the O and 4.26 Å from the Tc. A 3-fold site of O is empty, 4.03 Å from the O, 1.79 Å from the O and 1.62 Å from the Tc. The two empty sites are 2.80 Å apart.", "relaxation_is_a_rough_one_from_an_extended_curve_in": "r²SCAN", "relaxation_energy_eV": {"HSE06": 0.82, "DD-r²SCAN": 0.86, "HISS": 0.88, "r²SCAN": 1.62}, "phonon_energy_meV": {"HSE06": 29, "DD-r²SCAN": 30, "HISS": 30, "r²SCAN": 29}, "Huang_Rhys_factor": {"HSE06": 22.0, "DD-r²SCAN": 23.0, "HISS": 24.0, "r²SCAN": 50.0}}], "electron_capture": {"reaction": "Tc_Zr(-3) + e⁻ → Tc_Zr(-4)", "centre": "repulsive", "energy_released_eV": {"HSE06": 0.44, "DD-r²SCAN": 0.68, "HISS": 0.45, "r²SCAN": 0.23}, "barrier_rests_on_an_extended_curve_in": "HSE06, DD-r²SCAN, HISS and r²SCAN", "Marcus's_barrier_eV": {"HSE06": 0.11, "DD-r²SCAN": 0.05, "HISS": 0.12, "r²SCAN": 0.27}, "absorbed_light_that_frees_the_carrier_eV": {"HSE06": 1.95, "DD-r²SCAN": 2.2, "HISS": 2.01, "r²SCAN": 1.59}, "doubts_on_the_cross_section": "A point charge overstates the repulsion of so heavy or weakly screened a carrier.", "direct_multiphonon_cross_section_at_300_K_cm²": {"HSE06": "under 1e-24", "DD-r²SCAN": 2.1e-22, "HISS": 1.4e-24, "r²SCAN": "under 1e-24"}, "in_HSE06": {"coupling_eV_per_u½Å": 0.016, "coupling_taken_at": "Tc_Zr(-4)", "Sommerfeld_factor_at_300_K": 9.5e-06}}, "hole_capture": {"reaction": "Tc_Zr(-4) + h⁺ → Tc_Zr(-3)", "centre": "attractive", "energy_released_eV": {"HSE06": 4.85, "DD-r²SCAN": 5.33, "HISS": 5.69, "r²SCAN": 3.93}, "barrier_on_the_curves_eV": {"HSE06": "over 2.5", "DD-r²SCAN": "over 2.5", "HISS": "over 2.5", "r²SCAN": "over 2.5"}, "Marcus's_barrier_eV": {"HSE06": "over 2.5", "DD-r²SCAN": "over 2.5", "HISS": "over 2.5", "r²SCAN": 0.99}, "emitted_light_eV": {"HSE06": 3.34, "DD-r²SCAN": 3.81, "HISS": 4.12, "r²SCAN": 2.56}, "its_width_at_0_K_eV": {"HSE06": 0.4, "DD-r²SCAN": 0.4, "HISS": 0.4, "r²SCAN": 0.39}, "doubts_on_the_cross_section": "In HSE06 the capture releases over three times its relaxation energy, where one vibration gives far too little, and other routes usually take over. The coupling along the line is very weak, as it is where symmetry forbids it, so other vibrations, or a band just past the edge, may carry the capture. An attractive centre often captures much faster through its hydrogen-like states.", "direct_multiphonon_cross_section_at_300_K_cm²": {"HSE06": "under 1e-24", "DD-r²SCAN": "under 1e-24", "HISS": "under 1e-24", "r²SCAN": "under 1e-24"}, "in_HSE06": {"coupling_eV_per_u½Å": 0.0026, "coupling_taken_at": "Tc_Zr(-4)", "Sommerfeld_factor_at_300_K": 52.0}}, "agreement_between_methods": {"the_level_lies": {"in the gap's upper half": "HSE06, DD-r²SCAN, HISS and r²SCAN"}, "the_lower_barrier_on_the_curves_is": {"the electron's": "HSE06, DD-r²SCAN, HISS and r²SCAN"}, "the_electron's_capture_is": {"not inverted": "HSE06, DD-r²SCAN, HISS and r²SCAN"}, "the_hole's_capture_is": {"inverted": "HSE06, DD-r²SCAN, HISS and r²SCAN"}, "range_of_λ_among_the_hybrids_as_percent_of_its_mean": 5}, "atoms_in_HSE06": {"orbital_that_takes_the_carrier": "By Löwdin's projections at x = 0.62 and one k-point, which can make like atoms differ, it has 71% on Tc1 (mostly d) and 6% on Zr2 (mostly d), and 1% on the half of the atoms that is furthest from the defect.", "bonds_and_near_distances_that_change_most_Å_from_-3_to_-4": ["Zr4–O1 3.434 → 2.255", "O6–Zr2 2.267 → 3.296", "O6–Zr6 3.334 → 2.374", "O1–Tc1 2.484 → 3.315", "O11–Zr2 2.300 → 2.733", "Zr2–Tc1 2.981 → 2.587"], "columns": "atom | place at x = 0, in Å from the defect's middle | move to x = 1, in Å | moments at x = 0 and 1, in μB | Bader charges likewise", "nearest_atoms": ["Tc1 | 0.23 0.19 1.29 | 0.09 0.01 0.01 | 1.80 0.96 | 1.04 0.68", "O1 | 0.08 0.09 -1.18 | -0.41 -0.46 -0.72 | 0.07 -0.01 | -1.32 -1.37", "Zr1 | -1.75 0.69 -0.35 | -0.01 -0.05 -0.10 | -0.08 -0.03 | 2.46 2.48", "O2 | -1.35 1.41 1.57 | 0.07 0.00 -0.12 | 0.05 0.04 | -1.27 -1.27", "Zr2 | 0.86 -1.76 -0.87 | -0.07 0.21 0.32 | -0.04 -0.08 | 2.58 2.33", "O3 | -0.69 -1.18 2.52 | 0.00 0.00 -0.02 | 0.05 0.03 | -1.29 -1.30", "O4 | 2.04 -0.78 0.76 | 0.14 0.04 0.14 | 0.03 0.02 | -1.37 -1.35", "O5 | 1.51 1.92 0.57 | 0.00 -0.01 0.02 | 0.02 0.01 | -1.36 -1.36", "O6 | 0.28 -1.47 -3.05 | 0.21 -0.15 -0.78 | 0.00 0.00 | -1.32 -1.31", "Zr3 | 1.20 0.32 -3.34 | -0.03 -0.03 -0.10 | 0.01 0.00 | 2.71 2.70", "O7 | -0.96 2.49 -1.04 | 0.10 -0.15 -0.10 | 0.00 0.00 | -1.34 -1.35", "O8 | 2.53 -0.70 -1.84 | -0.17 -0.02 0.07 | 0.00 0.00 | -1.39 -1.40", "O9 | 2.00 1.88 -2.05 | -0.03 -0.04 0.01 | 0.00 0.00 | -1.39 -1.40", "O10 | -0.89 -2.82 -1.10 | 0.07 0.02 0.02 | 0.00 0.00 | -1.36 -1.37", "Zr4 | -1.59 -2.25 -3.07 | 0.28 0.18 0.06 | 0.00 0.00 | 2.71 2.70", "Zr5 | -2.46 2.95 2.21 | 0.05 -0.03 -0.03 | 0.01 0.01 | 2.70 2.70", "O11 | 1.99 -3.39 -2.02 | 0.04 -0.06 -0.03 | 0.00 0.00 | -1.39 -1.37", "Zr6 | 1.72 -1.77 -6.04 | -0.11 0.01 0.12 | 0.00 0.00 | 2.72 2.71"]}, "curves_in_HSE06": {"columns": "x | Q in u½Å | the cell's energy in eV above its own minimum, of Tc_Zr(-3) | of Tc_Zr(-4). Brackets mark a point that the curve leaves out, as one charge's electrons are changing their state there or before it, and a dash one that wasn't obtained.", "points": ["-0.56 | -4.55 | 2.637 | –", "-0.43 | -3.51 | 1.430 | (2.209)", "-0.30 | -2.45 | 0.631 | (1.410)", "-0.18 | -1.47 | 0.207 | (0.901)", "0.00 | 0.00 | 0.000 | (0.547)", "0.12 | 1.01 | 0.071 | (0.505)", "0.25 | 2.02 | 0.242 | (0.554)", "0.38 | 3.03 | 0.452 | (0.631)", "0.50 | 4.04 | 0.651 | (0.661)", "0.62 | 5.06 | 0.808 | 0.484", "0.75 | 6.07 | 0.927 | 0.268", "0.88 | 7.08 | 1.047 | 0.082", "1.00 | 8.09 | 1.243 | 0.000", "1.17 | 9.48 | 1.843 | 0.243", "1.26 | 10.20 | 2.421 | 0.641", "1.36 | 11.02 | 3.442 | 1.458", "1.45 | 11.76 | 4.839 | 2.672"]}, "host_crystal": {"primitive_cell_Å": ["5.1534 0.0000 -0.0098", "0.0000 5.2249 0.0000", "-0.8617 0.0000 5.2606"], "supercell_matrix": [[-1, -2, -1], [1, -2, 1], [-2, 1, 1]], "nearest_image_Å": 12.5, "means_over_directions_in_r²SCAN": {"optical_permittivity": 4.86, "static_permittivity": 20.1, "mean_longitudinal_optical_phonon_meV": 87}, "masses_of_one_band_and_valley_in_HSE06": {"electron": {"density_of_states": 3.1, "harmonic_mean": 1.4}, "hole": {"density_of_states": 3.3, "harmonic_mean": 2.6}}}, "notes_on_the_results": {"notes_with_values_in_HSE06_unless_they_name_another_method": ["This Tc_Zr(-3) lies 0.27 eV above the lowest that was found at that charge, and so is metastable. The level between the two charges' lowest states is at 5.12 eV from the valence band's edge.", "Tc_Zr(-3) is never the lowest charge (a negative U), by at least 0.01 eV: -2 and -5 are equal at 4.98 eV from the valence band's edge.", "Tc_Zr(-4) is never the lowest charge (a negative U), by at least 0.16 eV: -2 and -5 are equal at 4.98 eV from the valence band's edge.", "In HSE06, DD-r²SCAN, HISS and r²SCAN the carrier changes its orbital on the defect between the minima. The curves keep to one orbital, so barriers beyond that change are less sure.", "In HSE06, DD-r²SCAN, HISS and r²SCAN an atom moves by over 0.6 Å, so one straight vibration describes the change only roughly.", "In r²SCAN the bound on the hole's barrier holds only on this straight line. Two parabolas with the mean relaxation energy would cross at under half that height, so a bent path may be far lower."]}, "run_times": ["HSE06 relaxation and search for lower electronic states in our DFT code, 4 runs (144 atoms): 30 to 47 s each on one H100.", "HSE06 in our DFT code: both charges' relaxations, the points of both curves, and the searches for lower electronic states (144 atoms): 304 s on one H100.", "HSE06 relaxation of the perfect supercell, and band edges in the primitive cell, in our DFT code (144 atoms): 16 s on one H200.", "HSE06 electron–phonon couplings with the band edges in our DFT code (144 atoms): 177 s on one H100.", "DD-r²SCAN in our DFT code: both charges' relaxations, the points of both curves, and the searches for lower electronic states (144 atoms): 411 s on one H100.", "DD-r²SCAN relaxation of the perfect supercell, and band edges in the primitive cell, in our DFT code (144 atoms): 24 s on one H200.", "HISS in our DFT code: both charges' relaxations, the points of both curves, and the searches for lower electronic states (144 atoms): 405 s on one H100.", "HISS relaxation of the perfect supercell, and band edges in the primitive cell, in our DFT code (144 atoms): 33 s on one H200.", "r²SCAN in our DFT code: both charges' relaxations, the points of both curves, and the searches for lower electronic states (144 atoms): 1,713 s on 32 vCPUs (Intel Xeon).", "r²SCAN relaxation of the perfect supercell, and band edges in the primitive cell, in our DFT code (144 atoms): 12 s on 32 vCPUs (AMD EPYC)."]}